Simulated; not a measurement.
{"formula": "Ba4LaZr3O12", "space_group": "Im-3m", "property": "plasma frequency and Fermi velocity", "method": {"name": "r²SCAN", "program": "The DFT code and BoltzTraP2 26.3.1", "known_error": "In our tests on 28 metals, its plasma frequencies missed the measured ones by 13% in the median and were mostly too high, most of all in the magnets Fe and FeSn, at 1.7 and 2.6 times the measured."}, "notes": ["BoltzTraP2 interpolated the bands from 195 irreducible k-points. The sums over the Fermi surface are at 300 K, without spin–orbit coupling. The plasma frequency is Drude's, unscreened. All electrons are taken to have one mean free path λ, which isn't calculated. Correlations that make electrons heavier are left out.", "These are the figures of the magnetic order that is given, and can change much with that order.", "The remaining notes are on the crystal's structure and ground state.", "Without a U, r²SCAN can turn an insulating oxide or halide with moments into a metal.", "r²SCAN can give a metal moments that are too large, or that the real one lacks, and can choose the wrong order."], "caution": "The crystal's structure or ground state is in some doubt; see the notes after the results.", "values": {"plasma_frequency_eV": 2.03, "rms_fermi_velocity_1e5_m_per_s": 3.66, "resistivity_times_mean_free_path_1e-16_ohm_m2": 47.2, "spin_polarisation_of_current_percent": -100}, "structure": {"cell": {"a": 8.61}, "sites": [["Ba", "8c", 0.25, 0.25, 0.25], ["La", "2a", 0, 0, 0], ["Zr", "6b", 0, 0.5, 0.5], ["O", "12d", 0.25, 0, 0.5], ["O", "12e", 0.2651, 0, 0]], "relaxed_in": "r²SCAN", "starting_structure": "a calculated one from the Alexandria database"}, "ground_state": {"method": "r²SCAN", "program": "dft", "energy_above_hull_meV_per_atom": 102, "magnetic_order": "ferromagnetic", "kind_of_order_is_decided_in_this_method": false}, "notes_on_the_results": {"notes": ["The mean plasma frequency is 0.04 eV for the majority spin and 2.03 eV for the minority spin, which add in squares. In these sums the two spins have 0.00 and 0.19 states per eV and atom. With one relaxation time, the current's spin polarisation is 100%, in favour of the minority spin.", "The remaining notes are on the crystal's structure and ground state.", "The magnetic order is undecided, since a rougher run with opposed spins, which are slight within the atomic spheres, ended near or below parallel spins and wasn't followed up.", "The ground state's Fermi level lies about 0.2 eV below a gap of about 3.8 eV, with 1 hole between them for every 20 atoms. A functional without exact exchange, or a high symmetry, can spread out a carrier that the real crystal traps."]}, "run_times": {"this_property": ["r²SCAN single point with band energies, 7 runs (20 atoms, 7×7×7 k-mesh, spin-polarised): from 17 s (bands at 20 k-points) to 86 s (bands at 320 k-points) on 16 vCPUs (Intel Xeon), summing to 6.0 min.", "BoltzTraP2, band interpolation and Boltzmann transport, 4 runs (20 atoms, 18 bands): from 6 s (20 irreducible k-points) to 6 s (195 irreducible k-points) on 4 vCPUs (AMD EPYC), summing to 24 s.", "Together these used 98 vCPU-minutes."]}}